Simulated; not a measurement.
{"formula": "MoPdPt", "space_group": "Pnma", "property": "electric field gradients and quadrupole couplings", "method": {"name": "r²SCAN", "program": "our DFT code", "known_error": "These runs use's own PAW data, which differ from the ground state's."}, "notes": ["The gradients are for atoms at rest. Vzz is the tensor's principal value of largest size. A coupling is the size of eQVzz/h, for the isotope's tabulated quadrupole moment Q (Stone, IAEA, INDC(NDS)-0833, 2021).", "Spin–orbit coupling is left out, which can move the gradients at and beside Pt. In our tests it moved some heavy elements' by next to nothing, and Bi's in Bi₂Se₃ by over half.", "We haven't compared a gradient at Pt with measurement, so the known error doesn't cover it."], "caution": "Some of these results are doubtful; see the notes after them.", "structure": {"cell": {"a": 5.514, "b": 3.94, "c": 8.26}, "sites": [["Mo", "4c", 0.125, 0.25, 0.2465], ["Pd", "4c", 0.124, 0.25, 0.5841], ["Pt", "4c", 0.1252, 0.25, 0.9126]], "relaxed_in": "r²SCAN", "starting_structure": "a calculated one from the Open Quantum Materials Database"}, "values": {"sites": {"Mo": {"Vzz_1e21_V_per_m2": 2.41, "asymmetry": 0.02, "isotope": "95Mo", "quadrupole_coupling_size_MHz": 1.28, "highest_NQR_line_MHz": 0.384}, "Pd": {"Vzz_1e21_V_per_m2": -3.25, "asymmetry": 0.23, "isotope": "105Pd", "quadrupole_coupling_size_MHz": 51.8, "highest_NQR_line_MHz": 15.4}, "Pt": {"Vzz_1e21_V_per_m2": -4.24, "asymmetry": 0.41, "Vzz_axis": "along a (towards a neighbouring Pd)"}}}, "ground_state": {"method": "r²SCAN", "program": "our DFT code", "energy_above_hull_meV_per_atom": 3, "magnetic_order": "none"}, "notes_on_the_results": {"notes": ["By Löwdin's projections in our DFT code, Pt's d orbitals hold 8.88 electrons, and dxy + dx²−y² − (dxz + dyz)/2 − dz² is −0.10, with z along the axis of Vzz. These counts move charge from anions to cations, so they compare only between sites with like neighbours, and to about 0.03 electron. A positive imbalance makes Vzz more positive, but uneven p orbitals, which aren't counted, often outweigh it.", "The gradient at Pd and Pt is what is left of large parts that cancel. In our repeats of gradients over 0.3 × 10²¹ V/m² that passed our other checks, our DFT code's and VASP's sizes differed by over a quarter at 3 of 36 sites of Pd.", "At Mo and Pd, a coarser mesh of k-points may change the gradient by up to a quarter, or by 0.04 × 10²¹ V/m² where it is small."]}, "run_times": {"this_property": ["Our DFT code, r²SCAN single point with electric field gradients (12 atoms, 1,080 k-points): 78 s on 4 vCPUs (Intel Xeon).", "Our DFT code, r²SCAN single point with electric field gradients on a coarser k-mesh as a check (12 atoms, 500 k-points): 34 s on 4 vCPUs (Intel Xeon).", "Our DFT code, r²SCAN single point (12 atoms, 500 k-points): 1.7 min on 4 vCPUs (Intel Xeon).", "Together these used 14 vCPU-minutes."]}}